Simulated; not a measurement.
{"formula": "Na2CO3", "space_group": "C2/m", "property": "electronic permittivity and Born charges", "method": {"name": "HSE06 perturbation theory, with the ions held, on the structure from r²SCAN", "program": "dft", "known_error": "In our tests of HSE06 on 19 crystals without moments, the electronic permittivity was typically 2% from the measured one, and at worst 35% too low."}, "notes": ["The indices and the reflectance, at normal incidence, hold well below the gap and above the vibrations, and the polarisability is by Clausius and Mossotti's relation. A single permittivity is a mean over directions, and the single index and the reflectance follow from the mean electronic permittivity. The principal indices are listed lowest first, and the birefringence is their spread.", "Tensors have x along a and y in the plane of a and b, and a Born tensor is that of the atom at its site's listed position, with a row for each direction of the field. An element's sites are numbered in the structure's order.", "The remaining notes are on the crystal's structure and ground state.", "The gap in r²SCAN is typically 20 to 30% too narrow, by our tests."], "caution": "Some of these results are doubtful; see the notes after them.", "values": {"electronic_permittivity": 2.23, "refractive_index": 1.49, "principal_refractive_indices": [1.401, 1.536, 1.542], "birefringence": 0.141, "reflectance_below_the_gap": 0.039, "electronic_polarisability_Å3_per_formula_unit": 4.69, "electronic_permittivity_tensor": [[2.32, 0, -0.15], [0, 2.36, 0], [-0.15, 0, 2.02]], "born_charges_e": [{"site": "Na1", "mean": 1.13, "tensor": [[1.17, 0, 0.01], [0, 1.16, 0], [-0.07, 0, 1.04]]}, {"site": "Na2", "mean": 1.13, "tensor": [[1.18, 0, 0.02], [0, 1.18, 0], [-0.04, 0, 1.03]]}, {"site": "Na3", "mean": 1.09, "tensor": [[1.07, 0, -0.05], [0, 1.07, 0], [0, 0, 1.12]]}, {"site": "C", "mean": 2.02, "tensor": [[2.55, 0, -0.91], [0, 2.87, 0], [-0.91, 0, 0.65]]}, {"site": "O1", "mean": -1.41, "tensor": [[-2.13, 0, 0.53], [0, -1.08, 0], [0.53, 0, -1.02]]}, {"site": "O2", "mean": -1.41, "tensor": [[-1.34, -0.5, 0.21], [-0.49, -2.01, 0.22], [0.22, 0.19, -0.89]]}]}, "measured": ["Measured: refractive index 1.535 (powder)."], "structure": {"cell": {"a": 8.813, "b": 5.276, "c": 5.949, "beta": 103.11}, "sites": [["Na", "2a", 0, 0, 0], ["Na", "2c", 0, 0, 0.5], ["Na", "4i", 0.3312, 0, 0.2603], ["C", "4i", 0.3361, 0, 0.7504], ["O", "4i", 0.2125, 0, 0.8312], ["O", "8j", 0.1017, 0.2892, 0.2914]], "relaxed_in": "r²SCAN", "starting_structure": "a calculated one from the Materials Project"}, "ground_state": {"method": "r²SCAN", "program": "dft", "energy_above_hull_meV_per_atom": 0, "magnetic_order": "none"}, "notes_on_the_results": {"notes": ["The structure's stability wasn't tested in HSE06. In r²SCAN a vibration at Γ is imaginary, at 56i cm⁻¹."]}, "run_times": {"this_property": ["HSE06 single point (12 atoms, 18 k-points): 6 s on 16 vCPUs (AMD EPYC).", "HSE06 DFPT permittivity and Born charges with their ground state (12 atoms, 18 k-points, further k-points of its own for the field's response): 23 s on 16 vCPUs (AMD EPYC).", "Together these used 7.7 vCPU-minutes."]}}